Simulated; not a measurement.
{"formula": "HfSnTe4", "space_group": "Cmc2_1", "property": "band gap under pressure", "method": {"name": "r²SCAN+rVV10, from cells of slightly less and more volume with the shape and atoms relaxed, at 0 K", "program": "dft", "known_error": "In our tests of r²SCAN on nine mostly stiff crystals without moments, the gap's dE/d ln V was on average 1.0 eV from the measured one and its dE/dP 7 meV per GPa, though a soft crystal's error per GPa can be many times that."}, "notes": ["Its molecules, chains or layers are only weakly bound to one another, so the modulus, and any slope per GPa, is rough.", "The remaining notes are on the crystal's structure and ground state.", "The ground state's two gaps alone don't show whether spin–orbit coupling has inverted the bands."], "caution": "Some of these results are doubtful; see the notes after them.", "values": {"gap_slope_with_pressure_meV_per_GPa": -85.8, "gap_slope_with_log_volume_eV": 2.0, "least_direct_gap_slope_with_log_volume_eV": 2.67, "hydrostatic_bulk_modulus_GPa": 23.3}, "structure": {"cell": {"a": 4.059, "b": 16.396, "c": 11.436}, "sites": [["Hf", "4a", 0, 0.1497, 0], ["Sn", "4a", 0, 0.2758, 0.1882], ["Te", "4a", 0, 0.1096, 0.7384], ["Te", "4a", 0, 0.2274, 0.4307], ["Te", "4a", 0, 0.3991, 0.6821], ["Te", "4a", 0, 0.4816, 0.4741]], "relaxed_in": "r²SCAN+rVV10", "starting_structure": "a calculated one from the Alexandria database"}, "ground_state": {"method": "r²SCAN+rVV10", "program": "dft", "energy_above_hull_meV_per_atom": 22, "band_gap_eV": 0.35, "band_gap_with_spin_orbit_eV": 0.25, "magnetic_order": "none"}, "notes_on_the_results": {"notes": ["With 1% less and more volume (steps of 0.01 in ln V), and the shape and atoms relaxed, the pressure changes by +0.24 and −0.22 GPa, which is a bulk modulus of 23.3 GPa. Each 1% of volume changes a by 0.13%, b by 0.68% and c by 0.20%.", "The r²SCAN+rVV10 gap changes by −20 meV when squeezed and by +20 meV when stretched, so dE/d ln V is 2.00 eV and dE/dP is −85.8 meV per GPa.", "The least direct gap changes by −27 meV when squeezed and by +27 meV when stretched, so its dE/d ln V is 2.67 eV and its dE/dP is −114.6 meV per GPa.", "Spin–orbit coupling may invert the bands, and these values, which leave it out, could then be far off.", "The remaining notes are on the crystal's structure and ground state.", "In r²SCAN+rVV10, a gap as narrow as this crystal's is often half the real one, or less."]}, "run_times": {"this_property": ["r²SCAN+rVV10 relaxation in a fixed cell, 6 runs (12 atoms, 120 k-points): from 15 s (1 step) to 38 s (5 steps) on 16 vCPUs (AMD EPYC), summing to 2.9 min.", "r²SCAN+rVV10 single point with band energies, 3 runs (12 atoms, 81 k-points, bands at 55 k-points): 15 to 17 s each on 16 vCPUs (AMD EPYC), summing to 48 s.", "Together these used 59 vCPU-minutes."]}}